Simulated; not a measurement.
{"step": "CH3NHCH* → CH3NHC* + H*", "face": "CoAl(110)", "about": "Part of a network of reactions for the thermal atomic layer deposition of CoAl on itself. The slab was cut from the crystal at rev-vdW-DF2's lattice (a = 2.839 Å), and is 6.2 Å thick, with its lowest 50% of atoms held and Al and Co outermost. It's the face that NiAl and RhAl have lowest in rev-vdW-DF2, and its surface energy is 5% above that of CoAl's own lowest, (210), at the middle of the film's range of chemical potentials. In rev-vdW-DF2's tests of this slab with Cl, CO and an adatom, a finer k-mesh than the energies' moved an energy of adsorption by up to 0.02 eV (0.8%), a wider cell (where the site was the same) by 0.006 eV (0.3%), and more held layers by 0.04 eV (1.9%), where the percentages are of those energies' mean size. The clean slab has no moment in rev-vdW-DF2, but r²SCAN+rVV10 has a magnetic state that is 41 meV an atom lower, which isn't used.", "method": "Plane-wave PAW DFT in our DFT code. rev-vdW-DF2 made the structures and vibrations, from starts that learned potentials proposed, and r²SCAN+rVV10, optB88-vdW and RPBE are single points on those structures. optB88-vdW is close kin to rev-vdW-DF2, so their agreement shows little, and RPBE has no dispersion, so it binds large fragments too weakly. A star marks what is adsorbed. Each fragment is alone in its cell on a clean face, where a film that grows is crowded and rough. Energies are electronic, with no zero-point energy unless they say so. The slab is Al32Co32, with its lowest 32 atoms held, in a cell of 0.91 nm² by 25 Å, with a dipole correction. Its k-mesh is 2×2 shifted for structures and 3×3 shifted for energies, which are extrapolated from a Gaussian smearing of 0.2 eV. Each energy had a search for lower electronic states. rev-vdW-DF2's also tested for a magnet, and the other methods have spin only where it found one. Wavenumbers are with the slab held still, so by the reduced mass the stretch of a bond to one of its atoms is too low, by up to about half where that atom is much the lighter. Reactants and products are each at their lowest found, and apart, from runs that aren't among those timed here. Atoms count as bonded within 1.22 times the sum of their covalent radii plus 0.1 Å, and hollows of different stacking aren't told apart.", "search": "The learned potential PET-MAD began 18 scans and 40 guesses with the bonds half made, and refined the lowest, which it also tried at 24 other places. Another learned potential climbed from 32 copies of the lowest tops. DFT tried 3 of the lowest paths, and a lower one may exist. Moves between sites and conformers are taken to be faster than the step. One calculator jumped between all these structures, which is the likely cause of any warning on its trajectory's energy.", "known_errors": ["Against 15 barriers of small molecules on Ru, Rh, Ir and NiAl, derived from measurements (three are those of functionals that match molecular beams, one of them RPBE), the mean absolute error was 0.41 eV (46% of the mean size) in rev-vdW-DF2, 0.50 (55%) in r²SCAN+rVV10, 0.35 (39%) in optB88-vdW and 0.16 (18%) in RPBE. On average rev-vdW-DF2 put the 7 from the gas 0.56 eV (77%) too low, the 5 splittings on the surface 0.29 eV (31%) too low and the 3 recombinations 0.28 eV (22%) too high. In rev-vdW-DF2, 29 differences between them of over 0.2 eV (0.87 on average) were 58% off, and 86% had the right sign. So rev-vdW-DF2 missed our pass mark (0.2 eV and 25%, with differences under 50% off and 85% right in sign). RPBE met it. Trends between faces are barely tested. No measured case had a halogen, a precursor or a large ligand, or was on Mo or a silicide.", "A random 162 steps were searched again on PET-MAD alone, about three times as hard and from another seed. In rev-vdW-DF2 its top was over 0.1 eV lower (about 14% of a typical barrier) in 24, and that much higher in 11. Only 10 of the lower ones were converged saddles that lead to the products, and those were at most 0.5 eV lower.", "As a test of the program alone, VASP made r²SCAN+rVV10 single points on the same structures for 1099 steps of smaller fragments without spin. Its barriers differed from our DFT code's by a mean 0.004 eV (0.6% of their mean size), and by at most 0.03."], "outcome": "The top is a saddle that was converged on DFT's forces, with a negative curvature along its mode. DFT relaxations from its two sides gave the structures before and after it. Those could stop at 0.05 eV/Å, so either may be a shelf and no true minimum. The saddle's mode hardly changes the reacting C–H distance, so it's mainly another motion, such as a turn, a slide or an approach to the slab.", "top_above_the_reactants_eV": {"rev-vdW-DF2": 0.31, "r²SCAN+rVV10": 0.37, "optB88-vdW": 0.26, "RPBE": 0.15, "range": "0.22 eV, 81% of their mean size (0.11 eV without RPBE)"}, "reaction_energy_eV": {"rev-vdW-DF2": -0.98, "r²SCAN+rVV10": -1.0, "optB88-vdW": -0.95, "RPBE": -1.06, "range": "0.11 eV, 11% of their mean size (0.05 eV without RPBE)", "signs": "agree"}, "rates": {"about": "By transition-state theory, at kT/h over the highest in free energy of the top and the two sides, with no tunnelling, diffusion or count of equivalent paths. Where two fragments meet, a constant is per site, and is to be multiplied by both coverages. The adsorbate's atoms vibrate harmonically on a rigid slab, with imaginary modes and those under 50 cm⁻¹ raised to that, which understates the entropy of what is loosely bound.", "°C": [200, 300, 400], "forward": {"rev-vdW-DF2_zero_point_change_to_the_top_eV": -0.02, "rev-vdW-DF2_prefactor_over_the_top_at_300_°C_per_s": "2.1e+13", "log10_rate_constant_per_s": {"rev-vdW-DF2": [10.2, 10.8, 11.2], "r²SCAN+rVV10": [9.5, 10.2, 10.7], "optB88-vdW": [10.7, 11.2, 11.6], "RPBE": [11.9, 12.2, 12.4], "range": [2.4, 2.0, 1.7], "range_without_RPBE": [1.2, 1.0, 0.9]}}, "backward": {"rev-vdW-DF2_zero_point_change_to_the_top_eV": 0.13, "rev-vdW-DF2_prefactor_over_the_top_at_300_°C_per_s": "1.2e+12", "log10_rate_constant_per_s": {"rev-vdW-DF2": [-3.0, -0.4, 1.4], "r²SCAN+rVV10": [-3.9, -1.1, 0.8], "optB88-vdW": [-2.1, 0.3, 2.0], "RPBE": [-2.2, 0.2, 2.0], "range": [1.8, 1.4, 1.2], "range_without_RPBE": [1.8, 1.4, 1.2]}}}, "in_rev-vdW-DF2": {"apart": {"CH3NHCH*": "C to 1 Al and 2 Co; N to 1 Co", "CH3NHC*": "C to 2 Al and 2 Co", "H*": "H to 2 Co"}, "along_the_path": {"before": {"eV_against_the_top_on_the_structures_mesh": -0.09, "parting_C1–H2_Å": 1.1, "bonded": "C to 1 Co"}, "top": {"eV_against_the_top_on_the_structures_mesh": 0.0, "parting_C1–H2_Å": 1.12, "bonded": "C to 1 Co"}, "after": {"eV_against_the_top_on_the_structures_mesh": -1.2, "parting_C1–H2_Å": 2.83, "bonded": "C to 2 Al and 2 Co; H to 2 Co"}}, "at_the_top": {"bonds_to_the_slab_Å": {"C1–Co(s)": [1.85]}, "own_bonds_Å": {"C1–H2": 1.12, "C1–N3": 1.34, "N3–H4": 1.02, "N3–C5": 1.46, "C5–H6": 1.1, "C5–H7": 1.1, "C5–H8": 1.1}, "bader_charge_e": -0.13, "bader_charges_e": {"C1": 0.2, "H2": -0.02, "N3": -1.11, "H4": 0.38, "C5": 0.33, "H6": 0.02, "H7": 0.02, "H8": 0.04}, "work_function_eV": {"clean": 5.0, "with_it": 3.73}, "d_band_centre_of_the_bonded_atoms_when_clean_eV": -0.72, "largest_move_of_a_slab_atom_Å": 0.2, "wavenumbers_cm-1": "53i 37 126 136 176 354 415 500 586 872 949 1088 1110 1309 1346 1406 1415 1437 1483 2657 2912 2968 3028 3432", "structure_Å": "C1 0.00 0.00 1.65; H2 0.54 0.97 1.83; N3 -0.21 -0.54 2.86; H4 0.14 -0.04 3.67; C5 -0.84 -1.82 3.13; H6 -0.15 -2.65 2.93; H7 -1.14 -1.85 4.19; H8 -1.73 -1.95 2.49; Co(s) -0.44 -0.56 -0.05"}}, "run_times": ["a search for a fragment's poses with the learned potential PET-MAD (72 atoms): 512 s on 16 vCPUs (AMD EPYC).", "a search for a step's saddles with the learned potential PET-MAD (72 atoms): 1,372 s on 16 vCPUs (AMD EPYC).", "rev-vdW-DF2 search for a saddle and its ends in our DFT code, with the learned potential PET-MAD choosing the steps, 2 runs (72 atoms): 185 to 577 s each on 16 vCPUs (AMD EPYC).", "rev-vdW-DF2 relaxation of a slab in our DFT code (64 atoms): 17 s on 16 vCPUs (AMD EPYC).", "rev-vdW-DF2 single point on a slab in our DFT code, with a search for lower electronic states, 3 runs (64 to 72 atoms): 11 to 399 s each on 16 vCPUs (AMD EPYC).", "r²SCAN+rVV10 single point on a slab in our DFT code, with a search for lower electronic states, 2 runs (64 to 72 atoms): 66 to 163 s each on 16 vCPUs (AMD EPYC).", "optB88-vdW single point on a slab in our DFT code, with a search for lower electronic states, 2 runs (64 to 72 atoms): 23 to 43 s each on 16 vCPUs (AMD EPYC).", "RPBE single point on a slab in our DFT code, with a search for lower electronic states, 2 runs (64 to 72 atoms): 18 to 41 s each on 16 vCPUs (AMD EPYC).", "searches for saddles and their ends with a learned potential, and not DFT (72 atoms): 23 s on one shared H100.", "rev-vdW-DF2 force constants of an adsorbate by finite differences in our DFT code, 2 runs (72 atoms): 288 to 416 s each on 16 vCPUs (AMD EPYC)."]}